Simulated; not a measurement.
{"formula": "MnUO4", "space_group": "Cmmm", "property": "effective masses", "method": {"name": "r²SCAN+U without spin–orbit coupling or phonons, as the bare bands' conductivity masses, averaged over each edge's carriers at 300 K", "program": "The DFT code and BoltzTraP2 26.3.1", "known_error": "We have no test on magnets or on bands as narrow as its electrons', whose masses depend strongly on the functional and the U, and whose real carriers often hop as small polarons."}, "notes": ["A carrier's mass is the harmonic mean over directions.", "The distance to the next band is the least at one k-point, among the states within 0.1 eV of the edge.", "A density-of-states mass is that of one band with both spins which would hold as many carriers.", "The moments are held in their order, which a real crystal may have lost at 300 K. Another order, even of nearly the same energy, can halve or double a heavy mass.", "These masses can depend strongly on the U, and with the same U two codes differed by a quarter in one of our tests. Real carriers in such a crystal may hop as small polarons, which are left out.", "In reality an actinide's 5f bands are much changed by spin–orbit coupling and by correlation, which are left out, so the figures for any edge that is made of them are only a rough guide.", "Coordinates of k are in the reciprocal axes of the conventional cell.", "The remaining notes are on the crystal's structure and ground state.", "A measured crystal that otherwise matches it is reported with a distortion to a lower symmetry, which the calculated one lacks.", "In our tests on oxides of divalent Mn or Ni, the gap in r²SCAN with a U was mostly too narrow, by up to 1.8 eV.", "With spin–orbit coupling a gap in r²SCAN+U is usually too narrow, so it needn't be nearer the real one than the gap without.", "r²SCAN+U can choose the wrong magnetic order, or give one to a crystal that really has none."], "caution": "Some of these results are doubtful; see the notes after them.", "values": {"electron_mass_mₑ": 9.8, "electron_masses_by_direction_mₑ": {"along c": 5.5, "along b": 10, "along a": 37}, "electron_density_of_states_mass_mₑ": 7.0, "effective_density_of_conduction_states_at_300_K_per_cm3": 4.7e+20, "conduction_bottom_at": "zone-boundary point k = (0, 1, 0)", "distance_to_the_next_conduction_band_of_its_spin_eV": 0.0, "distance_to_the_conduction_bottom_of_the_other_spin_eV": 0.1, "hole_mass_mₑ": 1.3, "hole_masses_by_direction_mₑ": {"along b": 0.73, "along c": 1.6, "along a": 3.1}, "hole_density_of_states_mass_mₑ": 1.7, "effective_density_of_valence_states_at_300_K_per_cm3": 5.5e+19, "valence_top_at": "zone-boundary point k = (0.5, 0.5, 0.5)", "distance_to_the_next_valence_band_of_its_spin_eV": 1.15, "distance_to_the_valence_top_of_the_other_spin_eV": 1.48}, "structure": {"cell": {"a": 6.658, "b": 6.74, "c": 3.51}, "sites": [["Mn", "2a", 0, 0, 0], ["U", "2c", 0.5, 0, 0.5], ["O", "4h", 0.207, 0, 0.5], ["O", "4i", 0, 0.309, 0]], "relaxed_in": "r²SCAN+U (U = 1.7 eV on Mn and 1 eV on uranium)", "starting_structure": "a calculated one from the Alexandria database"}, "ground_state": {"method": "r²SCAN+U", "program": "dft", "energy_above_hull_meV_per_atom": 17, "magnetic_order": "ferromagnetic"}, "notes_on_the_results": {"notes": ["The gap of these bands, 0.89 eV, is well under HSE06's, 1.95, so their edges may be other states than the real ones, or have other shapes."]}, "run_times": {"this_property": ["r²SCAN+U single point with band energies (6 atoms, 448 k-points, bands at 124 k-points, spin-polarised): 61 s on 4 vCPUs (Intel Xeon).", "r²SCAN+U single point with band energies, 4 runs (6 atoms, 448 k-points, spin-polarised): from 15 s (bands at 296 k-points) to 23 s (bands at 320 k-points) on 16 vCPUs (Intel Xeon), summing to 75 s.", "BoltzTraP2, band interpolation and Boltzmann transport (6 atoms, 7 bands, 640 irreducible k-points): 15 s on 4 vCPUs (AMD EPYC).", "Together these used 25 vCPU-minutes."]}}